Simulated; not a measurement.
{"material": "amorphous SiO₂/largely crystalline HfO₂ with an oxide layer of 75% Be and 25% Sc", "family": "dipole layers between amorphous silica and largely crystalline hafnia", "design": {"dopant": "Sc", "codopant": "Be", "share": 75}, "added_cations_1e14_per_cm2": {"Be": 5.44, "Sc": 1.81}, "method": "Learned potentials made this structure. NEP89 quenched the two films, and PET-MAD relaxed them, and then, with every mass set to 25 u, melted the middle of the stack at 5000 K, held it at 3200 K for 4.5 ps, cooled it to 1400 K in 9 ps and then to 100 K, and relaxed it. r²SCAN at 500 eV (PAW, Γ point, dipole correction) then relaxed it for up to 12 steps, towards 0.12 eV/Å. Atoms tagged 0 stayed where the potentials put them, and those tagged 2 moved as one body. The undoped stacks' and crystalline oxides' values were calculated beforehand in the DFT code, with the same PAW files. A threshold shift is the vacuum step of a blank, which is the same stack with a layer of HfO₂, less this stack's.", "check_against_measurements": "This method missed its check: for six elements, differences between mean shifts were 0.32 V off, where 0.25 was allowed and predicting no change gives 0.44. That supports a large change's direction, and not its size. The other quantities are unchecked. No measured shift was compared for Be. Measured with Sc alone, in other stacks: −0.05 V for a whole film of its oxide, with fixed charge taken out (Adachi et al., ECS Transactions 11(4), 157, 2007).", "limits": "There is no silicon channel, gate metal or fixed charge, and the layer was put at the interface by hand. The potentials have no explicit long-range electrostatics. PET-MAD's energies favour large dipoles more than r²SCAN's do, so it probably exaggerates differences between layers. The slab's free faces can set its gap. The melt's height is fixed by an assumed volume for each oxide, which the added thickness mostly repeats.", "note": "This is one small glass. Its step scatters from glass to glass by 0.6 to 1.2 V, depending on the layer, so only the mean of many is a prediction. A state's shares are as the DFT code divides it among the atoms, and another division would give other shares.", "zero_of_the_shifts": "The blank only adds HfO₂ to HfO₂, which should shift nothing, yet its vacuum step lies 0.26 ± 0.05 V from that of the stack with no layer, for an unknown cause. So the zero of these shifts is unsure by about that much, and those from the blank were mostly more negative than the measured ones.", "threshold_shift_of_all_cells_V": {"mean": 0.051, "standard_error": 0.065, "cells": 128, "mean_from_the_stack_with_no_layer": 0.316}, "r2SCAN": {"vacuum_step_hafnia_less_silica_eV": -1.895, "slab_gap_eV": 4.014, "highest_filled_state_shares": {"O": 0.91, "Si": 0.01, "Hf": 0.06, "Sc": 0.0, "Be": 0.02}, "lowest_empty_state_shares": {"O": 0.4, "Si": 0.0, "Hf": 0.6, "Sc": 0.0, "Be": 0.0}, "threshold_shift_V": -0.108, "largest_force_left_eV_per_angstrom": 0.079, "dopants": {"Be": {"effective_coordination_number": 3.46, "oxygen_bond_angstrom": 1.609, "share_of_its_oxygens_on_Si": 0.63, "share_of_its_oxygens_on_Hf": 0.63}, "Sc": {"effective_coordination_number": 4.41, "oxygen_bond_angstrom": 2.075, "share_of_its_oxygens_on_Si": 0.7, "share_of_its_oxygens_on_Hf": 0.4}}, "Si_O_Si_bridges": 39, "oxygens_on_one_Si": 18, "O_O_bonds": 0}, "structure_from_the_learned_potentials": {"cell_angstrom": [10.5, 10.5, 29.0], "elements": "O O Si O Si Si Si O O O O Si O O O O O O O Si O Si O Si O Si Si O O Si O Si O O O O O Si O O Si O Si Si O O Si O O O O Si Si O O O Si O Si O O O O O O O O Si O Si Si O Hf O O Hf O Hf O O Hf O Hf O O O O O Hf Hf O O Hf O O O O Hf O O Hf O O O O O O O Hf Hf O O O O Hf O Hf O Hf Hf O O Hf Hf Hf O O Hf O O Hf O Hf O O O O Hf O Hf O O O O Sc O Be O O O Be Be O Be O Be Sc O O Be O", "tags": "01110001101101101001010101101101101111000100010111111011000110001001110122111111122221211221121121211211112212212122222112221121222221112211212111111111111111111", "positions_angstrom": [[1.367, 3.552, 9.406], [1.651, 3.999, 19.885], [6.69, 5.144, 9.939], [0.57, 3.836, 13.65], [2.68, 0.043, 7.611], [1.785, 3.06, 7.91], [7.221, 2.867, 6.295], [2.467, 9.407, 14.283], [1.357, 10.23, 12.033], [1.906, 1.447, 7.843], [5.528, 7.889, 13.006], [4.89, 6.988, 11.822], [5.672, 4.278, 8.998], [10.336, 8.1, 12.007], [5.87, 6.306, 10.734], [3.459, 10.0, 8.957], [1.845, 1.458, 13.912], [0.466, 3.497, 6.985], [2.461, 7.602, 8.936], [3.54, 3.859, 16.357], [6.526, 1.433, 5.894], [9.682, 3.912, 14.487], [8.234, 2.994, 7.647], [7.76, 10.024, 10.905], [9.153, 5.465, 6.917], [3.339, 5.36, 13.956], [9.236, 9.267, 14.807], [6.089, 9.77, 7.128], [8.496, 3.783, 13.389], [6.326, 0.818, 13.244], [8.081, 5.749, 9.235], [0.149, 9.524, 11.241], [9.306, 10.442, 11.115], [5.876, 3.805, 6.508], [10.174, 9.326, 18.037], [7.61, 8.554, 11.608], [7.235, 4.193, 11.126], [0.897, 3.912, 10.867], [10.291, 7.312, 8.23], [7.688, 7.738, 7.705], [4.943, 3.433, 7.818], [6.538, 9.834, 13.854], [8.811, 6.591, 8.038], [9.366, 3.856, 6.765], [3.839, 0.305, 6.463], [3.877, 8.047, 11.06], [5.399, 0.698, 6.86], [1.681, 2.731, 11.656], [1.318, 5.385, 11.388], [9.839, 5.556, 14.802], [9.954, 1.492, 17.817], [9.935, 6.646, 16.02], [8.609, 4.472, 11.915], [5.242, 8.067, 8.918], [9.787, 3.784, 11.034], [0.816, 6.469, 16.836], [3.756, 8.474, 9.489], [8.5, 3.417, 5.375], [6.584, 8.789, 8.295], [3.077, 3.796, 13.648], [8.602, 6.477, 16.872], [1.533, 9.385, 7.314], [3.312, 3.668, 7.608], [7.314, 9.8, 9.344], [6.906, 0.696, 11.714], [0.505, 9.265, 9.707], [5.182, 1.82, 8.05], [1.366, 10.438, 13.672], [8.967, 6.047, 12.19], [1.831, 2.885, 13.235], [1.046, 8.33, 8.493], [10.275, 10.212, 13.998], [8.455, 9.535, 22.09], [4.957, 0.471, 23.618], [4.458, 7.978, 15.657], [1.417, 0.166, 17.963], [8.419, 1.442, 19.675], [4.509, 9.342, 14.339], [8.421, 9.303, 19.965], [6.877, 1.18, 17.392], [10.169, 2.733, 19.457], [10.202, 5.403, 21.809], [1.45, 4.284, 22.094], [3.205, 0.147, 21.806], [3.203, 5.394, 21.8], [8.379, 8.23, 13.849], [10.205, 0.152, 21.798], [5.024, 3.94, 20.042], [1.606, 5.137, 18.184], [6.705, 6.87, 23.191], [1.453, 0.469, 23.619], [3.17, 6.525, 18.008], [5.099, 0.048, 17.852], [1.45, 2.911, 23.569], [1.929, 3.844, 16.604], [4.375, 2.685, 15.772], [4.95, 2.913, 23.573], [8.137, 5.247, 18.369], [3.202, 2.869, 21.612], [6.765, 9.217, 17.986], [6.752, 2.574, 19.521], [8.452, 5.723, 23.625], [1.052, 0.733, 16.178], [3.905, 4.053, 17.991], [1.446, 9.304, 19.968], [8.438, 10.259, 15.876], [10.203, 8.126, 21.612], [6.704, 8.124, 21.608], [6.712, 7.933, 19.499], [10.204, 6.873, 23.197], [4.954, 5.721, 23.614], [3.302, 1.069, 18.033], [10.205, 2.876, 21.611], [8.385, 3.982, 20.025], [3.205, 6.868, 23.187], [3.204, 8.12, 21.604], [10.205, 1.619, 23.192], [6.706, 0.152, 21.801], [6.705, 1.617, 23.196], [3.327, 2.537, 19.468], [9.597, 2.841, 15.631], [8.455, 0.469, 23.618], [1.454, 9.534, 22.09], [3.204, 1.618, 23.197], [10.187, 8.028, 19.565], [4.822, 8.944, 19.695], [8.453, 8.165, 23.564], [2.942, 7.985, 19.383], [4.953, 8.162, 23.562], [8.456, 2.911, 23.566], [4.953, 4.28, 22.094], [6.705, 5.399, 21.802], [8.454, 4.286, 22.096], [1.399, 1.59, 19.515], [2.118, 6.432, 14.142], [6.11, 6.189, 18.796], [1.456, 8.163, 23.563], [4.955, 9.534, 22.09], [5.165, 1.351, 19.527], [8.479, 10.489, 18.183], [1.456, 5.722, 23.62], [6.652, 3.91, 18.03], [6.699, 2.872, 21.615], [1.208, 6.742, 19.57], [0.532, 6.315, 12.849], [4.892, 0.15, 15.865], [5.319, 4.749, 18.652], [10.094, 4.39, 18.235], [4.197, 5.804, 12.668], [4.714, 0.98, 13.428], [6.977, 8.554, 13.122], [4.938, 1.56, 14.988], [8.544, 6.806, 19.587], [7.354, 0.968, 15.816], [3.887, 5.282, 15.521], [10.448, 1.773, 16.325], [2.723, 7.42, 16.182], [10.21, 8.152, 15.488], [2.698, 9.026, 17.651], [8.803, 7.658, 12.293], [6.775, 1.698, 14.565]]}, "structure_after_r2SCAN": {"cell_angstrom": [10.5, 10.5, 29.0], "elements": "O O Si O Si Si Si O O O O Si O O O O O O O Si O Si O Si O Si Si O O Si O Si O O O O O Si O O Si O Si Si O O Si O O O O Si Si O O O Si O Si O O O O O O O O Si O Si Si O Hf O O Hf O Hf O O Hf O Hf O O O O O Hf Hf O O Hf O O O O Hf O O Hf O O O O O O O Hf Hf O O O O Hf O Hf O Hf Hf O O Hf Hf Hf O O Hf O O Hf O Hf O O O O Hf O Hf O O O O Sc O Be O O O Be Be O Be O Be Sc O O Be O", "tags": "01110001101101101001010101101101101111000100010111111011000110001001110122111111122221211221121121211211112212212122222112221121222221112211212111111111111111111", "positions_angstrom": [[1.367, 3.552, 9.406], [1.672, 3.57, 19.945], [6.715, 5.099, 9.942], [0.588, 3.561, 13.643], [2.68, 0.043, 7.611], [1.785, 3.06, 7.91], [7.221, 2.867, 6.295], [2.514, 9.195, 14.253], [1.349, 10.075, 12.059], [1.906, 1.447, 7.843], [5.531, 7.727, 13.018], [4.853, 6.878, 11.821], [5.672, 4.278, 8.998], [10.328, 7.958, 11.951], [5.857, 6.219, 10.752], [3.459, 10.0, 8.957], [1.872, 1.25, 13.933], [0.466, 3.497, 6.985], [2.461, 7.602, 8.936], [3.546, 3.598, 16.404], [6.526, 1.433, 5.894], [9.714, 3.653, 14.485], [8.234, 2.994, 7.647], [7.748, 9.926, 10.928], [9.153, 5.465, 6.917], [3.331, 5.148, 13.967], [9.249, 8.992, 14.844], [6.089, 9.77, 7.128], [8.518, 3.594, 13.385], [6.34, 0.614, 13.336], [8.081, 5.749, 9.235], [0.133, 9.414, 11.25], [9.292, 10.334, 11.182], [5.876, 3.805, 6.508], [10.215, 8.974, 18.11], [7.602, 8.429, 11.587], [7.267, 4.11, 11.098], [0.922, 3.771, 10.901], [10.291, 7.312, 8.23], [7.688, 7.738, 7.705], [4.943, 3.433, 7.818], [6.573, 9.619, 13.909], [8.811, 6.591, 8.038], [9.366, 3.856, 6.765], [3.839, 0.305, 6.463], [3.886, 7.985, 11.055], [5.399, 0.698, 6.86], [1.717, 2.551, 11.627], [1.338, 5.22, 11.492], [9.908, 5.291, 14.819], [9.891, 1.169, 17.838], [9.93, 6.323, 16.087], [8.633, 4.318, 11.924], [5.242, 8.067, 8.918], [9.812, 3.626, 11.053], [0.775, 6.185, 16.976], [3.756, 8.474, 9.489], [8.5, 3.417, 5.375], [6.584, 8.789, 8.295], [3.108, 3.596, 13.608], [8.581, 6.033, 16.888], [1.533, 9.385, 7.314], [3.312, 3.668, 7.608], [7.314, 9.8, 9.344], [6.893, 0.553, 11.796], [0.505, 9.265, 9.707], [5.182, 1.82, 8.05], [1.398, 10.227, 13.694], [8.994, 5.889, 12.21], [1.868, 2.659, 13.216], [1.046, 8.33, 8.493], [10.33, 9.934, 14.087], [8.472, 9.05, 22.164], [4.974, -0.015, 23.691], [4.462, 7.717, 15.703], [1.452, -0.199, 17.979], [8.441, 0.996, 19.775], [4.529, 9.098, 14.397], [8.45, 8.865, 20.029], [6.879, 0.801, 17.513], [10.166, 2.31, 19.515], [10.22, 4.918, 21.882], [1.468, 3.799, 22.168], [3.222, -0.338, 21.879], [3.221, 4.909, 21.873], [8.406, 8.022, 13.817], [10.222, -0.333, 21.871], [5.043, 3.493, 20.105], [1.571, 4.778, 18.284], [6.722, 6.385, 23.264], [1.47, -0.016, 23.692], [3.184, 6.137, 18.092], [5.102, -0.36, 17.929], [1.468, 2.426, 23.642], [1.937, 3.614, 16.636], [4.348, 2.435, 15.776], [4.967, 2.427, 23.646], [8.149, 4.825, 18.411], [3.22, 2.383, 21.686], [6.78, 8.818, 18.064], [6.766, 2.131, 19.573], [8.469, 5.238, 23.698], [1.086, 0.486, 16.245], [3.932, 3.687, 18.041], [1.465, 8.876, 20.051], [8.441, 9.95, 15.934], [10.221, 7.641, 21.685], [6.721, 7.639, 21.681], [6.744, 7.506, 19.567], [10.222, 6.388, 23.27], [4.972, 5.236, 23.687], [3.33, 0.716, 18.076], [10.222, 2.391, 21.684], [8.382, 3.544, 20.082], [3.222, 6.382, 23.261], [3.222, 7.635, 21.677], [10.223, 1.134, 23.266], [6.723, -0.334, 21.874], [6.722, 1.132, 23.269], [3.346, 2.144, 19.517], [9.627, 2.584, 15.639], [8.473, -0.016, 23.692], [1.471, 9.049, 22.163], [3.222, 1.132, 23.27], [10.22, 7.635, 19.625], [4.853, 8.509, 19.808], [8.471, 7.679, 23.637], [2.97, 7.588, 19.464], [4.971, 7.677, 23.635], [8.474, 2.426, 23.639], [4.971, 3.794, 22.167], [6.722, 4.914, 21.876], [8.472, 3.801, 22.169], [1.394, 1.172, 19.539], [2.101, 6.19, 14.238], [6.12, 5.764, 18.896], [1.474, 7.678, 23.636], [4.973, 9.048, 22.163], [5.171, 0.91, 19.608], [8.493, 10.093, 18.252], [1.474, 5.237, 23.693], [6.659, 3.489, 18.094], [6.716, 2.387, 21.688], [1.235, 6.339, 19.678], [0.52, 6.188, 12.897], [4.932, -0.121, 15.955], [5.35, 4.319, 18.725], [10.104, 4.001, 18.327], [4.134, 5.706, 12.683], [4.726, 0.741, 13.528], [6.991, 8.378, 13.112], [4.959, 1.287, 15.085], [8.586, 6.395, 19.594], [7.339, 0.646, 15.913], [3.883, 5.028, 15.55], [10.439, 1.502, 16.371], [2.793, 7.012, 16.273], [10.149, 7.836, 15.554], [2.758, 8.662, 17.738], [8.816, 7.51, 12.254], [6.791, 1.447, 14.688]]}, "run_times": ["melt and quench of 2 cells with the learned potential PET-MAD, 64 runs (161 atoms): 1,920 to 4,810 s each on 4 vCPUs (AMD EPYC, Intel Xeon).", "r²SCAN relaxation, 128 runs (161 atoms): 111 to 1,269 s each on 16 vCPUs (AMD EPYC, Intel Xeon).", "HSE06 single point, 4 runs (161 atoms): 605 to 812 s each on 16 vCPUs (AMD EPYC, Intel Xeon)."]}